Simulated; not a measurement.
{"formula": "Tl3NdBi2S6", "space_group": "C2/m", "property": "relaxed structure and formation energy", "method": {"name": "r²SCAN+rVV10", "program": "Our DFT code, and our DFT code for spin–orbit coupling"}, "notes": ["A learned potential took the relaxation's first steps, and DFT finished it. No distortion of lower symmetry was looked for, except any that an order of spins or orbitals brings, so the crystal may be unstable against one.", "The values with spin–orbit coupling rest on a further run, with no atom moved. All the others leave it out. In our tests on four compounds of Pb, formation energies lay 0.12 eV per atom below measured enthalpies on average without the coupling, and 0.03 below with it.", "The hull is built from a list of measured and predicted phases of these elements, in the same method. Most of those were relaxed by a learned potential and then loosely by DFT, which in a few left the potential's cell as it was.", "A label such as Tl1 counts that element's sites, in the structure's order.", "Our list of phases has no other structure of this formula, so none was compared.", "Nd is calculated as trivalent, with its 4f electrons held in the core, so their moment and levels are left out. Its PAW file is pslibrary's, regenerated with an added f projector that was set by agreement with VASP.", "Without spin–orbit coupling, the gap in r²SCAN+rVV10 of a compound of Pb, Bi or Po can be far wider than the real one, as it is in PbTe and Bi₂Te₃.", "With spin–orbit coupling a gap in r²SCAN+rVV10 is usually too narrow, so it needn't be nearer the real one than the gap without."], "structure": {"cell": {"a": 7.126, "b": 12.345, "c": 7.754, "beta": 107.86}, "sites": [["Tl", "2a", 0, 0, 0], ["Tl", "4g", 0, 0.3342, 0], ["Nd", "2d", 0, 0.5, 0.5], ["Bi", "4h", 0, 0.1665, 0.5], ["S", "4i", 0.2345, 0, 0.7088], ["S", "8j", 0.2379, 0.3326, 0.711]], "relaxed_in": "r²SCAN+rVV10", "before_relaxation": {"source": "a calculated one from the Alexandria database", "space_group": "C2/m", "cell": {"a": 7.212, "b": 12.488, "c": 7.835, "beta": 107.87}, "sites": [["Tl", "2a", 0, 0, 0], ["Tl", "4g", 0, 0.3334, 0], ["Nd", "2d", 0, 0.5, 0.5], ["Bi", "4h", 0, 0.1664, 0.5], ["S", "4i", 0.2347, 0, 0.7067], ["S", "8j", 0.2365, 0.3331, 0.7083]]}}, "values": {"formation_energy_eV_per_atom": -0.895, "energy_above_hull_meV_per_atom": 0, "band_gap_eV": 1.23, "gap_is_direct": false, "least_direct_gap_eV": 1.65, "density_g_per_cm3": 7.0, "volume_Å3_per_atom": 27.05, "magnetic_order_without_4f_moments": "none", "formation_energy_with_spin_orbit_eV_per_atom": -0.801, "band_gap_with_spin_orbit_eV": 0.89, "least_direct_gap_with_spin_orbit_eV": 1.26, "dimensions_of_bonding": 3, "is_polar": false, "nearest_neighbours_Å": {"Bi–S": 2.83, "Nd–S": 2.84, "Tl–S": 3.19}, "neighbours": {"Tl1": "6 S (2 at 3.19 and 4 at 3.20 Å) [TlS₆ octahedron, angles 80 to 100°]", "Tl2": "6 S (2 at 3.19 and 4 at 3.20 Å) [TlS₆ octahedron, angles 80 to 101°]", "Nd": "6 S (2 at 2.84 and 4 at 2.85 Å) [NdS₆ octahedron, angles 87 to 93°]", "Bi": "6 S (2 at 2.83 and 4 at 2.84 Å) [BiS₆ octahedron, angles 87 to 93°]", "S1": "2 Bi at 2.83 Å, 1 Nd at 2.84 Å and 3 Tl (1 at 3.19 and 2 at 3.20 Å)", "S2": "2 Bi at 2.84 Å, 1 Nd at 2.85 Å and 3 Tl (1 at 3.19 and 2 at 3.20 Å)"}, "lowest_mixture_of_other_formulas": [{"formula": "Tl4Bi2S5", "space_group": "Pnma", "share_of_atoms": 0.458, "formation_energy_eV_per_atom": -0.49, "structure_is_from": "the Materials Project"}, {"formula": "TlBiS2", "space_group": "R-3m", "share_of_atoms": 0.333, "formation_energy_eV_per_atom": -0.502, "structure_is_from": "the Materials Project"}, {"formula": "Nd2S3", "space_group": "Pnma", "share_of_atoms": 0.208, "formation_energy_eV_per_atom": -2.419, "structure_is_from": "the Materials Project"}], "energy_above_that_mixture_meV_per_atom": 0}, "notes_on_the_results": {"notes": ["Through its 6 S, each Tl shares edges with 6 Tl, 2 Nd and 4 Bi, and corners with 2 Nd and 4 Bi. Through its 6 S, Nd shares edges with 6 Tl and 6 Bi, and corners with 6 Tl. Through its 6 S, Bi shares edges with 6 Tl, 3 Nd and 3 Bi, and corners with 6 Tl.", "The formation energy is relative to hcp Tl, double hcp Nd, rhombohedral Bi and orthorhombic S₈.", "Formation energies here have false steps from one lanthanide to the next. The energy above the hull mostly cancels these steps. These calculations overstate the lanthanides' contraction. In our r²SCAN tests against measured cells, insulators' volumes were typically 2% too large with Pr or Nd and 1 to 2% too small with Dy to Tm, against 0.5% too large with Y, La or Lu.", "No moments survive from a start with parallel spins.", "The band gap is indirect, from the zone-boundary point k = (0, 0, 0.5) to the zone-boundary point k = (0, 1, 0). The least direct gap lies at a point near k = (0, 0.94, 0). Here k is in the reciprocal axes of the conventional cell.", "The earlier builds can't add it with PAW files that hold 4f electrons in the core. The two runs' gaps are 0.90 eV with the coupling and 1.24 eV without it, and the gap that is given adds that change to the ground state's own."], "on_the_method": {"known_error": "On compounds with a large volume per atom in our tests, it missed measured formation enthalpies by 0.06 eV per atom and volumes by 1.7% on average. Its competing phases and elements may have used any of our builds. Put on one zero, their energies agreed within 0.13 meV per atom in nine of ten, but about one magnetic run in fifty ended in another state."}}, "run_times": {"relaxation_and_ground_state": ["The learned potential PET-OMat, first guess at the structure, which DFT may not use (12 atoms): 7 s on 4 vCPUs (AMD EPYC).", "Our DFT code, r²SCAN+rVV10 single point (12 atoms, 30 k-points, spin-polarised): 27 s on 4 vCPUs (Intel Xeon).", "Our DFT code, r²SCAN+rVV10 relaxation, 2 runs (12 atoms): 6 s (30 k-points, 6 steps) and 19 s (135 k-points, 4 steps) on 16 vCPUs.", "Our DFT code, r²SCAN+rVV10 single point with band energies, 2 runs (12 atoms, 30 k-points): 8 s (bands at 30 k-points) and 10 s (bands at 78 k-points) on 16 vCPUs (Intel Xeon).", "Our DFT code, r²SCAN+rVV10 single point with band energies, 2 runs (12 atoms, 30 k-points): 26 s (bands at 27 k-points) and 29 s (bands at 17 k-points) on 4 vCPUs (Intel Xeon).", "Our DFT code, r²SCAN+rVV10 single point with band energies (12 atoms, 3×3×3 k-mesh, bands at 10 k-points): 24 s on 4 vCPUs (Intel Xeon).", "Our DFT code, r²SCAN+rVV10+SOC single point with band energies (12 atoms, 3×3×3 k-mesh, bands at 10 k-points, with a search for the band edges over many further k-points): 96 s on 4 vCPUs (Intel Xeon).", "Together these used 25 vCPU-minutes."]}}